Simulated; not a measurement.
{"formula": "Na2YNpO6", "space_group": "P2_1/c", "property": "electric field gradients and quadrupole couplings", "method": {"name": "r²SCAN", "program": "dft", "known_error": "In our tests on 74 crystals, 83 quadrupole couplings of various elements lay typically 10% from the measured ones, and within 25% four times in five, though small ones can be far off."}, "notes": ["The gradients are for atoms at rest. Vzz is the tensor's principal value of largest size. A coupling is the size of eQVzz/h, for the isotope's tabulated quadrupole moment Q (Stone, IAEA, INDC(NDS)-0833, 2021). A site's number counts its element's sites in the structure's order. The gradients are calculated with harder PAW data than usual, which can change the gradients at elements other than Np by about a tenth.", "Spin–orbit coupling is left out, which can move the gradients at and beside Np. In our tests it moved some heavy elements' by next to nothing, and Bi's in Bi₂Se₃ by over half.", "The remaining notes are on the crystal's structure and ground state.", "Where empty 5f levels set the gap, that in r²SCAN can be far narrower than a hybrid functional's, and we haven't tested it against measurement.", "With spin–orbit coupling a gap in r²SCAN is usually too narrow, so it needn't be nearer the real one than the gap without."], "values": {"sites": {"Na": {"Vzz_1e21_V_per_m2": -0.72, "asymmetry": 0.09, "isotope": "23Na", "quadrupole_coupling_size_MHz": 1.8, "highest_NQR_line_MHz": 0.9}, "Y": {"Vzz_1e21_V_per_m2": 2.32, "asymmetry": 0.79}, "Np": {"Vzz_1e21_V_per_m2": 8.99, "asymmetry": 0.39, "Vzz_axis": "at 48° to its shortest bond (to O)"}, "O1": {"Vzz_1e21_V_per_m2": 3.13, "asymmetry": 0.19, "isotope": "17O", "quadrupole_coupling_size_MHz": 1.94, "highest_NQR_line_MHz": 0.577}, "O2": {"Vzz_1e21_V_per_m2": 3.14, "asymmetry": 0.18, "isotope": "17O", "quadrupole_coupling_size_MHz": 1.94, "highest_NQR_line_MHz": 0.579}, "O3": {"Vzz_1e21_V_per_m2": 3.16, "asymmetry": 0.12, "isotope": "17O", "quadrupole_coupling_size_MHz": 1.96, "highest_NQR_line_MHz": 0.586}}}, "structure": {"cell": {"a": 5.691, "b": 5.854, "c": 9.959, "beta": 124.85}, "sites": [["Na", "4e", 0.2392, 0.0418, 0.7481], ["Y", "2a", 0, 0, 0], ["Np", "2d", 0.5, 0, 0.5], ["O", "4e", 0.1619, 0.1852, 0.4497], ["O", "4e", 0.2625, 0.7148, 0.443], ["O", "4e", 0.3667, 0.0397, 0.2651]], "relaxed_in": "r²SCAN", "starting_structure": "a calculated one from the Alexandria database"}, "ground_state": {"method": "r²SCAN", "program": "dft", "energy_above_hull_meV_per_atom": 42, "magnetic_order": "none"}, "run_times": {"this_property": ["r²SCAN single point with electric field gradients (20 atoms, 150 k-points, 800 eV cutoff): 57 s on 16 vCPUs (Intel Xeon)."]}}